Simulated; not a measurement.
{"formula": "Li2Sc2TiS6", "space_group": "C2/m", "property": "spin–orbit splittings at the band edges", "method": {"name": "r²SCAN with spin–orbit coupling", "program": "dft", "known_error": "In our tests on 11 semiconductors with no atom heavier than tellurium, r²SCAN's split-off energies were typically 5% under the measured ones (in Carrier and Wei, arXiv:cond-mat/0403409), while its gaps are usually too narrow, and its spin splittings have had only one test against measurement (Sakano et al., arXiv:1205.3005)."}, "notes": ["The bands, and so the gap, were made self-consistent with spin–orbit coupling, with no atom moved.", "The crystal has an inversion, which with time reversal keeps every level twofold, so no band's spins are split.", "Coordinates of k are in the reciprocal axes of the conventional cell.", "The remaining notes are on the crystal's structure and ground state.", "The gap in r²SCAN is typically 20 to 30% too narrow, by our tests."], "values": {"r²SCAN_gap_without_the_coupling_eV": 1.1, "r²SCAN_gap_with_the_coupling_eV": 1.08, "valence_top_at": "Γ", "conduction_bottom_at": "zone-boundary point k = (0, 1, 0)", "valence_spin_splitting_meV": 0, "valence_spin_splitting_coefficient_α_eV_Å": 0, "conduction_spin_splitting_meV": 0, "conduction_spin_splitting_coefficient_α_eV_Å": 0}, "structure": {"cell": {"a": 6.299, "b": 10.823, "c": 6.431, "beta": 108.58}, "sites": [["Li", "4g", 0, 0.1653, 0], ["Sc", "4h", 0, 0.3334, 0.5], ["Ti", "2c", 0, 0, 0.5], ["S", "4i", 0.2402, 0, 0.2679], ["S", "8j", 0.2354, 0.1608, 0.7335]], "relaxed_in": "r²SCAN", "starting_structure": "a calculated one from the Alexandria database"}, "ground_state": {"method": "r²SCAN", "program": "dft", "energy_above_hull_meV_per_atom": 24, "magnetic_order": "none"}, "notes_on_the_results": {"notes": ["Without the coupling, the valence edge at Γ has three levels within 243 meV. With it, the second pair of levels there lies 71 meV lower than the first, and the third 273 meV lower. The closest fit to one threefold level has a split-off energy of 100 meV. That doesn't count as a value, since unrelated levels can fit an energy so far under their spread by chance.", "Without the coupling, the conduction edge isn't a threefold level that lies clear of the other bands, so it gets no split-off energy."]}, "run_times": {"this_property": ["r²SCAN+SOC single point with band energies (11 atoms, 45 k-points, with a search for the band edges over many further k-points): 17 s on 16 vCPUs (Intel Xeon)."]}}